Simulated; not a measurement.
{"formula": "C12H19NO7", "space_group": "P2_1", "property": "band gap", "method": {"name": "HSE06, without phonons or spin–orbit coupling, but for the values that name the coupling", "program": "dft", "known_error": "In our tests on crystals of molecules or rare-gas atoms, HSE06's gap was 2 to 4.6 eV narrower than our G₀W₀'s and 3.8 narrower than one measured band gap, though 0.3 above one edge of absorption."}, "notes": ["HSE06's band edges were sought on its k-mesh, at points where the ground state's bands lie at or near their edges, and where its own levels pointed to a narrower gap. So a place that symmetry doesn't fix is usually taken from those bands, and is only rough.", "Coordinates of k are in the reciprocal axes of the conventional cell."], "values": {"band_gap_eV": 6.1, "gap_type": "direct", "valence_top_at": "near k = (0.2, 0, 0.2)", "conduction_bottom_at": "near k = (0.2, 0, 0.2)", "least_direct_gap_eV": 6.1, "band_gap_with_spin_orbit_eV": 6.1}, "structure": {"cell": {"a": 6.298, "b": 14.729, "c": 7.164, "beta": 107.43}, "sites": [["C", "2a", -0.0018, 0, 0.1328], ["C", "2a", 0.0463, 0.5916, 0.795], ["C", "2a", 0.0668, 0.202, 0.4743], ["C", "2a", 0.0982, 0.2681, 0.8997], ["C", "2a", 0.0605, 0.6844, 0.3766], ["C", "2a", 0.235, 0.1844, 0.8845], ["C", "2a", 0.235, 0.9201, 0.7699], ["C", "2a", 0.297, 0.2434, 0.5729], ["C", "2a", 0.4119, 0.4863, 0.6499], ["C", "2a", 0.4072, 0.2023, 0.7766], ["C", "2a", 0.4581, 0.3908, 0.5932], ["C", "2a", 0.5002, 0.3916, 0.3944], ["H", "2a", 0.0335, 0.2644, 1.0246], ["H", "2a", 0.0271, 0.7482, 0.6394], ["H", "2a", 0.0347, 0.9494, 0.2495], ["H", "2a", 0.0559, 0.9298, 0.7279], ["H", "2a", 0.1435, 0.4786, 0.9883], ["H", "2a", 0.1419, 0.0051, 0.0781], ["H", "2a", 0.1901, 0.3308, 0.9043], ["H", "2a", 0.1891, 0.0688, 0.4672], ["H", "2a", 0.2235, 0.6541, 0.4448], ["H", "2a", 0.251, 0.5083, 0.5533], ["H", "2a", 0.2822, 0.8559, 0.8472], ["H", "2a", 0.3139, 0.1514, 1.0246], ["H", "2a", 0.3215, 0.9766, 0.8588], ["H", "2a", 0.4065, 0.487, 0.8005], ["H", "2a", 0.4043, 0.2289, 0.4809], ["H", "2a", 0.363, 0.6136, 0.1289], ["H", "2a", 0.3928, 0.8625, 0.3011], ["H", "2a", 0.4686, 0.7504, 0.1377], ["H", "2a", 0.5374, 0.5344, 0.6357], ["O", "2a", 0.0663, 0.1245, 0.7678], ["O", "2a", 0.0861, 0.7645, 0.2775], ["O", "2a", 0.1949, 0.6425, 0.8921], ["O", "2a", 0.2667, 0.3389, 0.5845], ["O", "2a", 0.2922, 0.9185, 0.5893], ["O", "2a", 0.3645, 0.371, 0.2416], ["O", "2a", 0.512, 0.12, 0.7507], ["N", "2a", 0.0899, 0.1164, 0.3818]], "relaxed_in": "r²SCAN+rVV10", "starting_structure": "a measured one from the Crystallography Open Database"}, "ground_state": {"method": "r²SCAN+rVV10", "program": "dft", "energy_above_hull_meV_per_atom": 210, "band_gap_eV": 4.82, "magnetic_order": "none"}, "notes_on_the_results": {"notes": ["The valence bands are as high at Γ, to within 0.01 eV.", "Spin–orbit coupling doesn't change the gap in r²SCAN on this structure, and so is taken not to change HSE06's.", "The remaining notes are on the crystal's structure and ground state.", "Its volume ends 6% smaller than in the measured structure from which it began. The calculation leaves out thermal and zero-point expansion."]}, "run_times": {"this_property": ["HSE06 single point with band energies (78 atoms, 10 k-points, bands at 7 k-points): 50 s on 16 vCPUs (AMD EPYC).", "r²SCAN single point, 2 runs (78 atoms): 14 s (18 k-points) and 27 s (64 k-points) on 16 vCPUs (AMD EPYC).", "r²SCAN single point with band energies, 2 runs (78 atoms, 18 k-points): 15 s (bands at 12 k-points) and 75 s (bands at 49 k-points) on 16 vCPUs.", "r²SCAN+SOC single point with band energies (78 atoms, 18 k-points, with a search for the band edges over many further k-points): 2.6 min on 16 vCPUs (AMD EPYC).", "Together these used 90 vCPU-minutes.", "Of these, the runs added for a study of the band edges with spin–orbit coupling (methods run: r²SCAN, r²SCAN+SOC) used 76 vCPU-minutes.", "A calculation may also rest on runs that weren't added for it."]}}